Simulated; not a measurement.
{"formula": "V3Ru2Pt3", "space_group": "Immm", "property": "magnetocrystalline anisotropy and orbital moments", "method": {"name": "r²SCAN with spin–orbit coupling, in the projected form, by second variation, summed by tetrahedra", "program": "dft", "known_error": "On 20 ferromagnetic metals in our tests, given their measured structures and orders, it had the measured easy direction for 16 and the anisotropy constant within a factor of two for 10, but another order can reverse its sign. r²SCAN has no unique form for spins that can tilt. On 60 random magnets with small cells, in the DFT code but with smearing, older PAW data and coarser k-meshes, the spin–orbit part in its multicollinear form, which we trust less, differed from the projected form's by a median of 21%, and had the other sign for 6. In the projected form, second variation came within 10% of self-consistent runs for 56 of the 58 of those that had both."}, "notes": ["With so heavy an element, second variation can be a third off a self-consistent result.", "The anisotropy is for 0 K, and includes the dipolar energy. We haven't tested the orbital moments against measurements.", "The remaining notes are on the crystal's structure and ground state.", "r²SCAN can give a metal moments that are too large, or that the real one lacks, and can choose the wrong order.", "r²SCAN's large moments on V made several metals' volumes over 5% too large in our tests."], "caution": "The crystal's structure or ground state is in some doubt; see the notes after the results.", "values": {"anisotropy_constant_MJ_per_m3": 0.5, "anisotropy_energy_meV_per_magnetic_atom": 0.35, "easy_axis": "[1 0.08 0]", "hard_axis": "[−0.09 1 0]", "direction_is_clear_of_the_k_point_error": true, "orbital_moments_μB": {"spins along [1 0.08 0]": {"V1": 0.02, "V2": 0.006, "Ru": 0.002}, "spins along c": {"V1": 0.026, "V2": 0.008, "Ru": 0.001}}}, "structure": {"cell": {"a": 3.788, "b": 3.909, "c": 15.322}, "sites": [["V", "2a", 0, 0, 0], ["V", "4j", 0.5, 0, 0.3616], ["Ru", "4i", 0, 0, 0.2537], ["Pt", "2c", 0.5, 0.5, 0], ["Pt", "4j", 0.5, 0, 0.1224]], "relaxed_in": "r²SCAN", "starting_structure": "a calculated one from the Alexandria database"}, "ground_state": {"method": "r²SCAN", "program": "dft", "energy_above_hull_meV_per_atom": 62, "magnetic_order": "antiferromagnetic"}, "notes_on_the_results": {"notes": ["In the calculated order, spins are opposed in all of the V1–V1 pairs at 3.79 Å and in all at 3.91 Å. An element's sites are numbered as they come in the structure. The real crystal's pattern can be another.", "Spin–orbit coupling is added to the collinear state by second variation. In r²SCAN the spin moments within atomic spheres are V1 ±1.69, V2 ±0.51, Ru ±0.04 μB. The magnetic atoms are taken to be those of V1.", "The easiest direction is [1 0.08 0]. Spins along c cost 0.354 meV per magnetic atom more, and along [−0.09 1 0], the hardest, 1.695. The barrier between the first two is K = 0.50 MJ/m³, to within about 0.05 from the k-points and how they are summed. The order has less symmetry than the crystal, and this is for the domain whose spins are reversed by the shortest step along [1 −1 1] and kept by that along [111].", "In meV per magnetic atom, the energy along c less that along [1 0.08 0] is made of +0.347 from spin–orbit coupling in second variation with smearing, +0.017 from removing the smearing and −0.009 from the dipolar fields between the atoms (without a sample's shape). Half the change in each element's spin–orbit energy is V −0.057, Ru +0.054, Pt +0.303. That splits what two elements cause together equally between them, and would add up to the first part if second order were exact.", "Orbital moments are means over a site's atoms, projected on orthogonalised (Löwdin) atomic orbitals, in second variation, and positive where parallel to the atom's spin.", "The dipolar part is summed over the spin density of the run without spin–orbit coupling. It leaves out each atom's field on itself, taking an atom to be all the points that lie nearest to it. With touching spheres as the atoms, it would be −0.010 meV per magnetic atom, in place of −0.009.", "In its projected form, r²SCAN sees the spin density only along the direction that is being tested, so a tilt of the spins away from that direction has no exchange field.", "The finest k-mesh has 1,920 points. The directions' energies are summed on it by tetrahedra, which have no smearing but converge more slowly with the k-mesh. The density, the spin and orbital moments and the elements' shares have a Gaussian smearing of 0.1 eV. The PAW data and the cutoff, of 627 eV, are the defaults of the DFT code.", "The remaining notes are on the crystal's structure and ground state.", "In its magnetic order, a distortion shifts atoms by up to 0.01 Å, which is averaged out in the structure that is given."]}, "run_times": {"this_property": ["r²SCAN single point (16 atoms, 240 k-points, spin-polarised): 37 s on 16 vCPUs (Intel Xeon).", "NumPy and SciPy, dipolar sum over the spin density: 3 s on 16 vCPUs (Intel Xeon).", "r²SCAN single point with force-theorem magnetic anisotropy, continued from the converged state (16 atoms, 240 k-points, 1,920-point k-mesh for the non-self-consistent bands, spin-polarised): 11 min on 16 vCPUs (Intel Xeon).", "Together these used 3.2 vCPU-hours."]}}